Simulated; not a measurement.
{"formula": "LiTi2O4", "space_group": "Fd-3m", "property": "sound speeds, the Debye temperature, and rough estimates of the thermal conductivity", "method": {"name": "Christoffel's equation for sound, starting from the crystal as relaxed in PBEsol", "program": "dft", "run_in": "PBEsol", "by_quantity": ["Debye temperature, longitudinal speed of sound, transverse speed of sound: PBEsol, from the elastic constants"], "in_general": "The elastic constants, from strained cells in the ground state's own method, give the speeds and the Debye temperature. Cahill's model gives the conductivity of a glass, and Slack's formula a rough one for the crystal, with no scattering calculated and the anharmonicity guessed from Poisson's ratio. In our test on 51 measured crystals, with r²SCAN's elastic constants, Slack's was typically off by a factor of 2.6, either way. The ground state's own program gives the stresses. Our own scripts fit the elastic constants to them, and apply the published formulas."}, "values": {"longitudinal_sound_speed_of_a_polycrystal_in_km/s": 7.82, "shear_sound_speed_of_a_polycrystal_in_km/s": 4.28, "Debye_mean_of_the_sound_speeds_in_km/s": 4.75, "highest_sound_speed_in_any_direction_in_km/s": 8.19, "lowest_sound_speed_in_any_direction_in_km/s": 3.64, "acoustic_impedance_of_a_polycrystal_in_MRayl": 29.7, "Debye_temperature_from_the_elastic_constants_in_K": 648, "least_lattice_thermal_conductivity_at_300_K_by_Cahill's_model_in_W/(m_K)": 1.44, "lattice_thermal_conductivity_at_300_K_by_Slack's_formula_in_W/(m_K)": null}, "structure": {"origin_choice": 2, "cell": {"a": 8.35}, "sites": [["Li", "8a", 0.125, 0.125, 0.125], ["Ti", "16d", 0.5, 0.5, 0.5], ["O", "32e", 0.2622, 0.2622, 0.2622]], "relaxed_in": "PBEsol", "starting_structure": "a measured one from the Crystallography Open Database"}, "notes_on_the_results": {"notes": ["Sound, from the elastic constants by the DFT code's PBEsol: in a polycrystal 7.82 km/s lengthwise and 4.28 in shear, from a bulk modulus of 140 GPa, a shear modulus of 69.6 GPa and a density of 3.80 g/cm³. Its acoustic impedance is 29.7 MRayl.", "The three waves' speeds in km/s are 7.37, 4.77 and 4.77 along a. Over all directions they range from 3.64 to 8.19.", "Debye temperature: 648 K, from a mean speed of 4.75 km/s, which is over the single crystal's directions and weights the slowest waves most.", "Cahill's model gives 1.44 W/(m K) at 300 K for the conductivity that its lattice would have as a glass, which is roughly the least that it could have.", "In PBEsol it is a metal, whose electrons carry and scatter heat, so Slack's estimate is left out."]}, "run_times": {"this_calculation": ["PBEsol relaxation in a fixed cell for the elastic constants, 2 runs (14 atoms, 12×12×12 k-mesh): 41 s (5 steps) and 51 s (6 steps) on 16 vCPUs (AMD EPYC)."]}}